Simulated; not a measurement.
{"formula": "NdGaO3", "space_group": "Pnma", "property": "the optical frequencies, with the atoms that move in each", "method": {"name": "lattice dynamics at Γ, starting from the crystal as relaxed in RPBE", "program": "our DFT code", "run_in": "RPBE", "as_run": ["Our DFT code calculated the vibrations at Γ by perturbation theory in RPBE, for the relaxed crystal."], "in_general": "The harmonic frequencies at the zone centre of the primitive cell are calculated in the ground state's own method and magnetic order, for a metal or an insulator. They leave out the longitudinal shift, anharmonicity and the rest of the zone, so they can't show that a crystal is stable. Against 15 or more crystals' measurements, r²SCAN's and HSE06's highest frequency was typically 2 or 3% off, more if soft. Our DFT code gives the force constants, or VASP the forces on displaced atoms, from which our own scripts take them. The scripts impose the crystal's symmetry and the acoustic sum rule, and find the modes.", "caveats": ["Our PAW files hold the 4f electrons of Nd in the core, as those of a trivalent ion, so its 4f moments and levels are left out unless a method treats that shell by name."]}, "notes": ["Our DFT code calculated the vibrations at Γ by perturbation theory in RPBE, for the relaxed crystal."], "values": {"lowest_optical_vibration_at_Γ_in_cm⁻¹": 86, "highest_vibration_at_Γ_without_the_longitudinal_shift_in_cm⁻¹": 607}, "structure": {"cell": {"a": 5.682, "b": 7.874, "c": 5.51}, "sites": [["Nd", "4c", 0.0544, 0.25, 0.486], ["Ga", "4a", 0, 0, 0], ["O", "4c", 0.4756, 0.25, 0.5894], ["O", "8d", 0.2052, 0.5476, 0.7075]], "relaxed_in": "RPBE", "starting_structure": "a measured one from the Crystallography Open Database"}, "notes_on_the_results": {"notes": ["Optical vibrations at Γ in cm⁻¹, each with the element that has the largest share of its kinetic energy: 86 (85% Nd), 98 (94% Nd), 104 (74% Nd), 105 (98% Nd), 107 (72% Nd), 131 (97% Nd), 136 (90% Nd), 146 (83% Ga), 149 (99% Nd), 151 (75% Ga), 154 (89% Nd), 159 (42% Nd), 161 (37% Ga), 167 (54% Ga), 171 (96% Ga), 207 (96% O), 211 (63% Ga), 216 (66% Ga), 225 (87% O), 226 (58% O), 232 (59% Ga), 248 (99% O), 254 (52% O), 254 (48% Ga), 265 (42% Ga), 266 (82% Ga), 271 (68% Ga), 277 (99% O), 286 (77% Ga), 298 (98% O), 299 (99% O), 302 (74% O), 304 (88% O), 321 (99% O), 322 (92% O), 324 (100% O), 332 (92% O), 334 (98% O), 336 (99% O), 348 (99% O), 357 (87% O), 401 (89% O), 431 (100% O), 432 (99% O), 442 (100% O), 445 (97% O), 464 (97% O), 474 (98% O), 485 (96% O), 489 (100% O), 498 (98% O), 506 (91% O), 507 (99% O), 527 (99% O), 554 (97% O), 586 (100% O), 607 (100% O). In a polar crystal these are the transverse frequencies.", "Each element's frequency in cm⁻¹, if one of its atoms moved in every primitive cell, all in step, with the other atoms held, as a root mean square over sites and directions: Nd 142, Ga 224 and O 389. The root mean square of all the frequencies at Γ, with the three acoustic ones as zero, is 324 cm⁻¹."]}, "run_times": {"this_calculation": ["Our DFT code, RPBE DFPT Γ-point phonons with their ground state (20 atoms, 36 k-points): 2.0 min on 16 vCPUs (Intel Xeon)."]}}